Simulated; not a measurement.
{"formula": "Sr6CuAu", "space_group": "P-31c", "property": "Bader charges", "method": {"name": "r²SCAN, with Bader's analysis of the density", "program": "our DFT code", "known_error": "In our tests on over 100 crystals, our DFT code's and VASP's mean charges of an element differed by 0.01 e in the median, and by about 0.3 e at most, in perchlorates, where our DFT code's match a calculation with all the electrons."}, "notes": ["A Bader charge is not an oxidation state: in a salt it's usually smaller, and in an alloy it also counts how the atoms share the space.", "Our own script averages the atoms' charges, and gives any maximum of the density on a bond between two like atoms of a non-metal or metalloid to those atoms.", "Electrons between the atoms, as in an electride, count as an atom's unless the density has a maximum there.", "The values leave out spin–orbit coupling."], "structure": {"cell": {"a": 7.603, "c": 14.431}, "sites": [["Sr", "12i", -0.0032, 0.3284, 0.6247], ["Cu", "2b", 0, 0, 0], ["Au", "2c", "1/3", "2/3", 0.25]], "relaxed_in": "r²SCAN", "starting_structure": "a calculated one from the Alexandria database"}, "values": {"mean_charges_e": {"Sr": 0.87, "Cu": -2.55, "Au": -2.66}, "mean_basin_volumes_Å3": {"Sr": 37.8, "Cu": 65.7, "Au": 68.4}}, "ground_state": {"method": "r²SCAN", "program": "our DFT code", "energy_above_hull_meV_per_atom": 31, "magnetic_order": "none"}, "run_times": {"this_property": ["Our DFT code, r²SCAN single point with Bader charges (16 atoms, 196 k-points): 20 s on 16 vCPUs (AMD EPYC)."]}}